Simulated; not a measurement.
{"formula": "BaAuGa2Sn", "space_group": "I4mm", "property": "electric field gradients and quadrupole couplings", "method": {"name": "r²SCAN", "program": "dft", "known_error": "In our tests on 74 crystals, 83 quadrupole couplings of various elements lay typically 10% from the measured ones, and within 25% four times in five, though small ones can be far off."}, "notes": ["Spin–orbit coupling is left out, which can move the gradients at and beside Au and Sn. In our tests it moved some heavy elements' by next to nothing, and Bi's in Bi₂Se₃ by over half."], "caution": "Some of these results are doubtful; see the notes after them.", "structure": {"cell": {"a": 4.725, "c": 11.073}, "sites": [["Ba", "2a", 0, 0, 0], ["Au", "2a", 0, 0, 0.3634], ["Ga", "4b", 0, 0.5, 0.2599], ["Sn", "2a", 0, 0, 0.616]], "relaxed_in": "r²SCAN", "starting_structure": "a guess, made by putting other elements into another crystal's structure, and relaxing or resizing it with learned potentials"}, "values": {"sites": null}, "ground_state": {"method": "r²SCAN", "program": "dft", "energy_above_hull_meV_per_atom": 0, "magnetic_order": "none"}, "notes_on_the_results": {"notes": ["The gradients are for atoms at rest. Vzz is the tensor's principal value of largest size, in 10²¹ V/m², and η its asymmetry. C_Q is the size of eQVzz/h, for ¹⁹⁷Au, which has spin 3/2 and Q = +547 mb (Stone, IAEA, INDC(NDS)-0833, 2021). None is given as a value, since a gradient at Au didn't settle.", "The gradient at Au didn't settle, since its Vzz of about +0.60 changes by 0.23 on a coarser mesh of k-points.", "Vzz at other sites: Ba +5.18, Ga +5.27, Sn −1.55.", "At another element's site that isn't called unsure, a coarser mesh of k-points may change the gradient by up to a quarter, or by 0.04 × 10²¹ V/m² where it is small."]}, "run_times": {"this_property": ["r²SCAN single point with electric field gradients, 2 runs (5 atoms, 800 eV cutoff): 59 s (1,600 k-points) and 1.9 min (3,200 k-points) on 4 vCPUs (AMD EPYC)."]}}